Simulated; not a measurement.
{"formula": "C6H10EuN3O11P2", "space_group": "C2/c", "property": "relaxed structure and formation energy", "method": {"name": "r²SCAN+rVV10", "program": "dft", "known_error": "On molecular and organic crystals with hydrogen in our tests, none with a Hubbard U, it put 14 formation energies 0.1 eV per atom below their measured enthalpies, and made volumes 5% too small, on average. Its competing phases and elements may have used any of our builds. Put on one zero, their energies agreed within 0.13 meV per atom in nine of ten, but about one magnetic run in fifty ended in another state."}, "notes": ["The hull is built from a list of measured and predicted phases of these elements, in the same method. Most of those were relaxed by a learned potential and then loosely by DFT, which in a few left the potential's cell as it was.", "The formation energy leaves out zero-point energy, which matters with so much hydrogen.", "An organic compound can lie far above the hull and still keep, since its bonds change only over high barriers.", "The groups are judged by their atoms' distances, and leave out bonds to metals.", "A label such as C1 counts that element's sites, in the structure's order.", "Our list of phases has no other structure of this formula, so none was compared.", "r²SCAN puts Eu's filled 4f levels too high, which narrows the gap of a compound of divalent Eu or closes it, and its volume can be 5% too small. It also binds trivalent Eu too weakly, by about 0.6 eV for each Eu atom beyond its usual error, in our test against measurement.", "Its gap is called direct or indirect in the zone of the magnetic cell, which is twice as large as the crystal's primitive cell and folds its bands.", "Beside the open 4f shell of trivalent Ce, Eu or Yb, the gap in r²SCAN+rVV10 usually opens at the 4f levels, and was 4 to 8 times too narrow in our tests on five oxides.", "r²SCAN+rVV10 can choose the wrong magnetic order, or give one to a crystal that really has none."], "caution": "Some of these results are doubtful; see the notes after them.", "values": {"formation_energy_eV_per_atom": -0.997, "energy_above_hull_meV_per_atom": 301, "cohesive_energy_eV_per_atom": 4.78, "band_gap_eV": 0.59, "gap_is_direct": true, "least_direct_gap_eV": 0.59, "density_g_per_cm3": 2.48, "volume_Å3_per_atom": 10.44, "magnetic_order": "antiferromagnetic", "kind_of_order_is_decided_in_this_method": true, "net_moment_μB_per_formula_unit": 0.0, "covalent_groups_of_non_metals_per_formula_unit": {"C6H10N2O8P2": 1, "NO3": 1}, "dimensions_of_bonding": 3, "is_polar": false, "nearest_neighbours_Å": {"O–H": 0.98, "C–H": 1.09, "O–N": 1.23, "C–O": 1.24, "C–N": 1.33, "P–O": 1.5, "Eu–O": 2.3}, "neighbours": {"Eu": "8 O (6 at 2.30 to 2.36 and 2 at 2.65 Å)", "C1": "2 H at 1.09 and 1.10 Å (107° apart), 1 N at 1.45 Å and 1 C at 1.49 Å (N–C–C 116°)", "C2": "2 H at 1.09 Å (108° apart), 1 N at 1.46 Å and 1 P at 1.82 Å (N–C–P 112°)", "C3": "1 O at 1.24 Å, 1 N at 1.33 Å (O–C–N 123°) and 1 C at 1.49 Å", "P": "3 O (1 at 1.50, 1 at 1.51 and 1 at 1.59 Å) and 1 C at 1.82 Å", "O1": "1 N at 1.23 Å", "O2": "1 N at 1.26 Å and 1 Eu at 2.65 Å", "O3 and O5": "1 P at 1.50 to 1.51 Å and 1 Eu at 2.30 to 2.34 Å", "O4": "1 C at 1.24 Å and 1 Eu at 2.36 Å", "O6": "1 H at 0.98 Å and 1 P at 1.59 Å", "N1": "3 O (1 at 1.23 and 2 at 1.26 Å)", "N2": "3 C (1 at 1.33, 1 at 1.45 and 1 at 1.46 Å)", "H1, H2, H3 and H5": "1 C at 1.09 to 1.10 Å", "H4": "1 O at 0.98 Å, facing 1 O at 1.78 Å (O–H···O 163°)"}, "lowest_mixture_of_other_formulas": [{"formula": "NH4HCO3", "space_group": "Pccn", "share_of_atoms": 0.284, "formation_energy_eV_per_atom": -0.965, "structure_is_from": "the Materials Project"}, {"formula": "Eu2P3O10", "space_group": "Cm", "share_of_atoms": 0.227, "formation_energy_eV_per_atom": -2.919, "structure_is_by_analogy": true}, {"formula": "(NH4)2HPO4", "space_group": "P2_1/c", "share_of_atoms": 0.182, "formation_energy_eV_per_atom": -1.097, "structure_is_from": "the Materials Project"}, {"formula": "C3H3O3N3", "space_group": "C2/c", "share_of_atoms": 0.144, "formation_energy_eV_per_atom": -0.711, "structure_is_from": "the Materials Project"}, {"formula": "C", "share_of_atoms": 0.117}, {"formula": "NH4H2PO4", "space_group": "Fdd2", "share_of_atoms": 0.045, "formation_energy_eV_per_atom": -1.296, "structure_is_from": "the Materials Project"}], "energy_above_that_mixture_meV_per_atom": 301}, "measured": ["Measured at 103 K: a = 13.710 Å, b = 10.753 Å, c = 9.960 Å and β = 107.42° (Inorganic Chemistry, 2013; COD 4335004). The relaxed volume is 1.6% smaller. In the measured cell, the relaxed fractional coordinates put every atom but H within 0.10 Å of its measured place, and every H within 0.24 Å. A measured place of H is often rough, above all where it was found with X-rays, which hardly see H and put it too near the atom that it is bonded to.", "Measured: volume 10.61 Å³/atom (103 K, diffraction)."], "structure": {"cell": {"a": 13.621, "b": 10.702, "c": 9.959, "beta": 108.31}, "sites": [["Eu", "4e", 0, 0.1346, 0.25], ["C", "8f", 0.1416, 0.2377, 0.9236], ["C", "8f", 0.1796, 0.2555, 0.697], ["C", "8f", 0.1815, 0.2365, 0.0815], ["P", "8f", 0.1549, 0.0999, 0.6197], ["O", "4e", 0, 0.5371, 0.25], ["O", "8f", 0.0649, 0.3609, 0.3462], ["O", "8f", 0.0772, 0.0354, 0.6741], ["O", "8f", 0.1166, 0.2244, 0.1447], ["O", "8f", 0.1294, 0.1144, 0.4618], ["O", "8f", 0.2386, 0.4723, 0.3188], ["N", "4e", 0, 0.4223, 0.25], ["N", "8f", 0.2182, 0.2507, 0.8511], ["H", "8f", 0.0871, 0.3157, 0.8932], ["H", "8f", 0.0976, 0.1513, 0.89], ["H", "8f", 0.1084, 0.3103, 0.6644], ["H", "8f", 0.1822, 0.4353, 0.3476], ["H", "8f", 0.2364, 0.3027, 0.6583]], "relaxed_in": "r²SCAN+rVV10", "before_relaxation": {"source": "a measured one from the Crystallography Open Database", "space_group": "C2/c", "cell": {"a": 13.71, "b": 10.753, "c": 9.96, "beta": 107.42}, "sites": [["Eu", "4e", 0, 0.1365, 0.25], ["C", "8f", 0.142, 0.2367, 0.9268], ["C", "8f", 0.1778, 0.2533, 0.6976], ["C", "8f", 0.1834, 0.2364, 0.0848], ["P", "8f", 0.1528, 0.0995, 0.6205], ["O", "4e", 0, 0.5365, 0.25], ["O", "8f", 0.0621, 0.3606, 0.3475], ["O", "8f", 0.0789, 0.0337, 0.6799], ["O", "8f", 0.1203, 0.2234, 0.1508], ["O", "8f", 0.1231, 0.1158, 0.464], ["O", "8f", 0.2416, 0.4714, 0.3259], ["N", "4e", 0, 0.4221, 0.25], ["N", "8f", 0.2175, 0.249, 0.852], ["H", "8f", 0.0925, 0.3059, 0.898], ["H", "8f", 0.104, 0.1582, 0.8967], ["H", "8f", 0.1138, 0.3024, 0.6699], ["H", "8f", 0.198, 0.445, 0.348], ["H", "8f", 0.2281, 0.2961, 0.6601]]}}, "notes_on_the_results": {"notes": ["DFT reaches this structure both by itself and after a learned potential has taken the relaxation's first steps. No distortion of lower symmetry was looked for, except any that an order of spins or orbitals brings, so the crystal may be unstable against one.", "Through its 8 O, Eu shares an edge with 1 N, and corners with 4 P. Through its 3 O, P shares corners with 2 Eu. Through its 3 O, N1 shares an edge with 1 Eu. That count leaves out C.", "The formation energy is relative to distorted bcc Eu (antiferromagnetic in r²SCAN+rVV10), graphite, black P (measured enthalpies usually start from red P or else from white P, which lies higher), O₂ molecules, N₂ molecules and H₂ molecules.", "Its Eu has a moment of about 6 μB, which marks it as trivalent, or nearly so. The real trivalent ion has no moment in its ground state, since its orbital moment, which is left out here, cancels its spin. r²SCAN+rVV10 also puts its one empty majority-spin 4f level at or just above the Fermi level, which closes any real gap or makes it far too narrow.", "In its magnetic order, a distortion strains the crystal by up to 0.6% and shifts atoms by up to 0.05 Å, which is averaged out in the structure that is given. Before that averaging, Eu has 8 O at 2.29 to 2.67 Å."]}, "run_times": {"relaxation_and_ground_state": ["The learned potential PET-OMat, first guess at the structure, which DFT may not use (66 atoms): 15 s on 4 vCPUs (Intel Xeon).", "r²SCAN+rVV10 single point, 20 runs (spin-polarised): from 21 s (66 atoms, 18 k-points) to 3.0 min (132 atoms, 36 k-points) on 16 vCPUs (AMD EPYC), summing to 18 min.", "r²SCAN+rVV10 relaxation, 4 runs (spin-polarised): from 62 s (66 atoms, 18 k-points, 10 steps) to 4.7 min (132 atoms, 18 k-points, 9 steps) on 16 vCPUs (AMD EPYC), summing to 11 min.", "r²SCAN+rVV10 single point with band energies, 2 runs (132 atoms, 36 k-points, spin-polarised): 4.4 min (bands at 46 k-points) and 5.6 min (bands at 95 k-points) on 16 vCPUs (AMD EPYC).", "Together these used 10 vCPU-hours."]}}